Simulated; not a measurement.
{"formula": "C14H17IO3", "space_group": "P-1", "property": "spin–orbit splittings at the band edges", "method": {"name": "r²SCAN with spin–orbit coupling", "program": "dft", "known_error": "In our tests on 11 semiconductors with no atom heavier than tellurium, r²SCAN's split-off energies were typically 5% under the measured ones (in Carrier and Wei, arXiv:cond-mat/0403409), while its gaps are usually too narrow, and its spin splittings have had only one test against measurement (Sakano et al., arXiv:1205.3005)."}, "notes": ["The bands, and so the gap, were made self-consistent with spin–orbit coupling, with no atom moved.", "The crystal has an inversion, which with time reversal keeps every level twofold, so no band's spins are split.", "Coordinates of k are in the reciprocal axes of the conventional cell.", "The remaining notes are on the crystal's structure and ground state.", "In a crystal of molecules, the gap in r²SCAN+rVV10 was typically 35 to 45% narrower than by G₀W₀ in our tests."], "values": {"r²SCAN_gap_without_the_coupling_eV": 4.05, "r²SCAN_gap_with_the_coupling_eV": 4.02, "valence_top_at": "near k = (0.5, 0.33, 0.25)", "conduction_bottom_at": "near k = (0.42, 0.21, 0.12)", "valence_spin_splitting_meV": 0, "valence_spin_splitting_coefficient_α_eV_Å": 0, "conduction_spin_splitting_meV": 0, "conduction_spin_splitting_coefficient_α_eV_Å": 0}, "structure": {"cell": {"a": 8.299, "b": 8.906, "c": 10.373, "alpha": 77.6, "beta": 65.44, "gamma": 82.75}, "sites": [["C", "2i", 0.0001, 0.1862, 0.3795], ["C", "2i", 0.0667, 0.2687, 0.7981], ["C", "2i", 0.0867, 0.3434, 0.6605], ["C", "2i", 0.1471, 0.3137, 0.1227], ["C", "2i", 0.1599, 0.1307, 0.8188], ["C", "2i", 0.1796, 0.2142, 0.2503], ["C", "2i", 0.2029, 0.2792, 0.5423], ["C", "2i", 0.2549, 0.0558, 0.2132], ["C", "2i", 0.2738, 0.0681, 0.6993], ["C", "2i", 0.2972, 0.1416, 0.5604], ["C", "2i", 0.3027, 0.294, 0.2885], ["C", "2i", 0.3649, 0.814, 0.2933], ["C", "2i", 0.4191, 0.7328, 0.9349], ["C", "2i", 0.4741, 0.3172, 0.2057], ["H", "2i", 0.0228, 0.6811, 0.1097], ["H", "2i", 0.0162, 0.1227, 0.4757], ["H", "2i", 0.0124, 0.449, 0.6425], ["H", "2i", 0.0813, 0.8793, 0.6466], ["H", "2i", 0.07, 0.7044, 0.5973], ["H", "2i", 0.0507, 0.2606, 0.1021], ["H", "2i", 0.093, 0.4269, 0.1483], ["H", "2i", 0.1463, 0.0745, 0.9261], ["H", "2i", 0.2678, 0.3282, 0.0246], ["H", "2i", 0.2622, 0.7542, 0.2871], ["H", "2i", 0.2981, 0.7971, 0.9348], ["H", "2i", 0.3477, 0.9608, 0.7132], ["H", "2i", 0.3845, 0.0917, 0.4677], ["H", "2i", 0.3935, 0.7603, 0.3863], ["H", "2i", 0.3784, 0.633, 0.0222], ["H", "2i", 0.4851, 0.8157, 0.1949], ["H", "2i", 0.4912, 0.8066, 0.9618], ["O", "2i", 0.2182, 0.3616, 0.4093], ["O", "2i", 0.2626, 0.0104, 0.1088], ["O", "2i", 0.3035, 0.9693, 0.3144], ["I", "2i", 0.3833, 0.5597, 0.7259]], "relaxed_in": "r²SCAN+rVV10", "starting_structure": "a measured one from the Crystallography Open Database"}, "ground_state": {"method": "r²SCAN+rVV10", "program": "dft", "energy_above_hull_meV_per_atom": 197, "magnetic_order": "none"}, "notes_on_the_results": {"notes": ["Without the coupling, neither edge is a threefold level that lies clear of the other bands, so no split-off energy is given."]}, "run_times": {"this_property": ["r²SCAN single point, 2 runs (70 atoms): 15 s (18 k-points) and 57 s (72 k-points) on 16 vCPUs (Intel Xeon).", "r²SCAN single point with band energies, 2 runs (70 atoms, 18 k-points): 46 s (bands at 70 k-points) and 49 s (bands at 47 k-points) on 16 vCPUs (Intel Xeon).", "r²SCAN+SOC single point with band energies (70 atoms, 18 k-points, with a search for the band edges over many further k-points): 63 s on 16 vCPUs (Intel Xeon).", "Together these used 61 vCPU-minutes."]}}